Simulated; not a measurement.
{"step": "Al(CH3CH(CH2)CH3)(Cp)* → Al(CH3CH(CH2)CH3)* + (Cp)*", "abbreviations": {"CH3CH(CH2)CH3": "isobutyl, C4H9", "Cp": "cyclopentadienyl, C5H5"}, "face": "θ-CuAl₂(001)", "about": "Part of a network of reactions for the thermal atomic layer deposition of CuAl2 on itself. The slab was cut from the crystal at rev-vdW-DF2's lattice (a = 6.044, c = 4.870 Å), and is 7.1 Å thick, with its lowest 55% of atoms held and Al outermost. In rev-vdW-DF2 it had the lowest surface energy of 29 endings of 9 low-index faces that aren't polar, each in its smallest cell, at chemical potentials midway between those of the film's equilibria with its two neighbouring solids. In rev-vdW-DF2's tests of this slab with Cl, CO and an adatom, a finer k-mesh than the energies' moved an energy of adsorption by up to 0.07 eV (5.8%), a wider cell (where the site was the same) by 0.02 eV (1.8%), and more held layers by 0.10 eV (8.0%), where the percentages are of those energies' mean size. The film is taken to be this form of the crystal, though it may grow in another, or be amorphous.", "method": "Plane-wave PAW DFT in our DFT code. rev-vdW-DF2 made the structures and vibrations, from starts that learned potentials proposed, and r²SCAN+rVV10, optB88-vdW and RPBE are single points on those structures. optB88-vdW is close kin to rev-vdW-DF2, so their agreement shows little, and RPBE has no dispersion, so it binds large fragments too weakly. A star marks what is adsorbed. Each fragment is alone in its cell on a clean face, where a film that grows is crowded and rough. Energies are electronic, with no zero-point energy unless they say so. The slab is Al80Cu30, with its lowest 60 atoms held, in a cell of 1.83 nm² by 27.5 Å, with a dipole correction. Its k-mesh is 2×2 shifted for structures and 3×3 for energies, which are extrapolated from a Gaussian smearing of 0.2 eV. Each energy had a search for lower electronic states. rev-vdW-DF2's also tested for a magnet, and the other methods have spin only where it found one. Wavenumbers are with the slab held still, so by the reduced mass the stretch of a bond to one of its atoms is too low, by up to about half where that atom is much the lighter. Reactants and products are each at their lowest found, and apart, from runs that aren't among those timed here. Atoms count as bonded within 1.22 times the sum of their covalent radii plus 0.1 Å, and hollows of different stacking aren't told apart.", "search": "The learned potential PET-MAD began 32 scans, and refined the lowest, which it also tried at 24 other places. Another learned potential climbed from 32 copies of the lowest tops. A second search began from a low pose of Al(CH3CH(CH2)CH3)(Cp)* that DFT had relaxed, and DFT also tried pulling that apart. DFT tried 3 of the lowest paths, and a lower one may exist. Moves between sites and conformers are taken to be faster than the step. One calculator jumped between all these structures, which is the likely cause of any warning on its trajectory's energy.", "known_errors": ["Against 15 barriers of small molecules on Ru, Rh, Ir and NiAl, derived from measurements (three are those of functionals that match molecular beams, one of them RPBE), the mean absolute error was 0.41 eV (46% of the mean size) in rev-vdW-DF2, 0.50 (55%) in r²SCAN+rVV10, 0.35 (39%) in optB88-vdW and 0.16 (18%) in RPBE. On average rev-vdW-DF2 put the 7 from the gas 0.56 eV (77%) too low, the 5 splittings on the surface 0.29 eV (31%) too low and the 3 recombinations 0.28 eV (22%) too high. In rev-vdW-DF2, 29 differences between them of over 0.2 eV (0.87 on average) were 58% off, and 86% had the right sign. So rev-vdW-DF2 missed our pass mark (0.2 eV and 25%, with differences under 50% off and 85% right in sign). RPBE met it. Trends between faces are barely tested. No measured case had a halogen, a precursor or a large ligand, or was on Mo or a silicide.", "In all 26 whole reactions that were checked against tabulated enthalpies (of metal halides, carbonyls and RuO₄), all four methods put the way from the gaseous precursor to the film too far uphill, by a mean 1.6 to 1.9 eV a molecule (47% to 57% of the mean size). Their spread doesn't show this error, and how it's shared among the steps is unknown.", "A random 162 steps were searched again on PET-MAD alone, about three times as hard and from another seed. In rev-vdW-DF2 its top was over 0.1 eV lower (about 14% of a typical barrier) in 24, and that much higher in 11. Only 10 of the lower ones were converged saddles that lead to the products, and those were at most 0.5 eV lower.", "As a test of the program alone, VASP made r²SCAN+rVV10 single points on the same structures for 1099 steps of smaller fragments without spin. Its barriers differed from our DFT code's by a mean 0.004 eV (0.6% of their mean size), and by at most 0.03."], "outcome": "In DFT a rough band between a minimum of the reactants and one of the products showed no saddle above both, so the top is the highest minimum on it.", "top_above_the_reactants_eV": {"rev-vdW-DF2": 0.0, "r²SCAN+rVV10": 0.02, "optB88-vdW": 0.0, "RPBE": 0.0, "range": "0.02 eV, of values near zero (0.02 eV without RPBE)"}, "reaction_energy_eV": {"rev-vdW-DF2": -0.19, "r²SCAN+rVV10": -0.2, "optB88-vdW": -0.09, "RPBE": -0.38, "range": "0.29 eV, 135% of their mean size (0.11 eV without RPBE)", "signs": "agree"}, "rates": {"about": "By transition-state theory, at kT/h over the highest in free energy of the top and the two sides, with no tunnelling, diffusion or count of equivalent paths. Where two fragments meet, a constant is per site, and is to be multiplied by both coverages. The adsorbate's atoms vibrate harmonically on a rigid slab, with imaginary modes and those under 50 cm⁻¹ raised to that, which understates the entropy of what is loosely bound.", "°C": [200, 300, 400], "forward": {"rev-vdW-DF2_zero_point_change_to_the_top_eV": 0.0, "rev-vdW-DF2_prefactor_over_the_top_at_300_°C_per_s": "1.3e+13", "log10_rate_constant_per_s": {"rev-vdW-DF2": [13.0, 13.1, 13.1], "r²SCAN+rVV10": [12.8, 12.9, 13.0], "optB88-vdW": [13.0, 13.1, 13.1], "RPBE": [13.0, 13.1, 13.1], "range": [0.2, 0.2, 0.1], "range_without_RPBE": [0.2, 0.2, 0.1]}}, "backward": {"rev-vdW-DF2_zero_point_change_to_the_top_eV": -0.03, "rev-vdW-DF2_prefactor_over_the_top_at_300_°C_per_s": "2.7e+11", "log10_rate_constant_per_s": {"rev-vdW-DF2": [9.7, 10.0, 10.3], "r²SCAN+rVV10": [9.3, 9.7, 10.0], "optB88-vdW": [10.7, 10.9, 11.0], "RPBE": [7.6, 8.3, 8.8], "range": [3.1, 2.6, 2.2], "range_without_RPBE": [1.4, 1.2, 1.0]}}}, "in_rev-vdW-DF2": {"apart": {"Al(CH3CH(CH2)CH3)(Cp)*": "Al to 2 Al; C to 1 Al (×3)", "Al(CH3CH(CH2)CH3)*": "Al to 4 Al and 1 Cu", "(Cp)*": "C to 1 Al"}, "along_the_path": {"before": {"eV_against_the_top_on_the_structures_mesh": 0.0, "parting_Al1–C19_Å": 2.56, "bonded": "Al to 2 Al; C to 1 Al (×3)"}, "top": {"eV_against_the_top_on_the_structures_mesh": 0.0, "parting_Al1–C19_Å": 2.56, "bonded": "Al to 2 Al; C to 1 Al (×3)"}, "after": {"eV_against_the_top_on_the_structures_mesh": 0.0, "parting_Al1–C19_Å": 3.62, "bonded": "Al to 3 Al; C to 1 Al (×3)"}}, "at_the_top": {"bonds_to_the_slab_Å": {"Al1–Al(s)": [2.6, 2.6], "C15–Al(s)": [2.06], "C21–Al(s)": [2.02], "C23–Al(s)": [2.06]}, "own_bonds_Å": {"Al1–C2": 2.0, "C2–C5": 1.54, "C5–C7": 1.53, "C5–C11": 1.53, "C15–C17": 1.48, "C17–C19": 1.38, "C19–C21": 1.49, "C15–C23": 1.55, "C21–C23": 1.56}, "bader_charge_e": "not given, as its basins were doubtful", "work_function_eV": {"clean": 4.06, "with_it": 3.92}, "largest_move_of_a_slab_atom_Å": 0.64, "wavenumbers_cm-1": "15 40 57 69 93 121 156 169 180 196 202 240 259 272 330 341 368 370 420 537 586 606 625 689 724 755 800 818 844 893 894 904 932 937 949 981 985 991 1032 1034 1065 1131 1134 1154 1175 1207 1227 1292 1294 1297 1341 1360 1387 1428 1434 1445 1450 1458 2762 2814 2894 2909 2922 2938 2953 2965 2967 2984 2988 2998 3060 3081", "structure_Å": "Al1 0.00 0.00 2.13; C2 -0.21 0.95 3.88; H3 0.82 1.11 4.25; H4 -0.73 0.34 4.64; C5 -0.92 2.31 3.71; H6 -0.61 2.76 2.74; C7 -0.53 3.31 4.80; H8 -1.03 4.28 4.65; H9 0.56 3.49 4.80; H10 -0.80 2.93 5.79; C11 -2.44 2.13 3.66; H12 -2.74 1.41 2.89; H13 -2.82 1.76 4.63; H14 -2.95 3.09 3.45; C15 -0.39 -3.66 2.11; H16 -1.13 -4.37 2.49; C17 -0.16 -2.49 2.99; H18 -0.94 -2.05 3.61; C19 1.16 -2.12 2.97; H20 1.62 -1.35 3.61; C21 1.94 -3.02 2.09; H22 2.95 -3.25 2.47; C23 1.03 -4.26 1.88; H24 1.25 -5.01 2.67; Al(s) -1.75 -0.16 0.22; Al(s) 1.66 0.60 0.23; Al(s) -1.15 -3.09 0.28; Al(s) 2.21 -2.21 0.26; Al(s) 1.13 -5.30 0.10"}}, "notes": ["Whatever has over nine atoms other than H is in a wider cell than the rest. Each energy is taken against its own cell's clean slab."], "run_times": ["a search for a fragment's poses with the learned potential PET-MAD (134 atoms): 1,124 s on 16 vCPUs (AMD EPYC).", "a search for a step's saddles with the learned potential PET-MAD, 2 runs (134 atoms): 1,386 to 3,564 s each on 16 vCPUs (AMD EPYC, Intel Xeon).", "rev-vdW-DF2 search for a saddle and its ends in our DFT code, with the learned potential PET-MAD choosing the steps, 4 runs (134 atoms): 271 to 2,995 s each on 16 vCPUs (AMD EPYC, Intel Xeon).", "rev-vdW-DF2 relaxation of a slab in our DFT code (110 atoms): 31 s on 16 vCPUs (AMD EPYC).", "rev-vdW-DF2 single point on a slab in our DFT code, with a search for lower electronic states, 3 runs (110 to 134 atoms): 26 to 293 s each on 16 vCPUs (AMD EPYC).", "r²SCAN+rVV10 single point on a slab in our DFT code, with a search for lower electronic states, 2 runs (110 to 134 atoms): 165 to 250 s each on 16 vCPUs (AMD EPYC).", "optB88-vdW single point on a slab in our DFT code, with a search for lower electronic states, 2 runs (110 to 134 atoms): 61 to 81 s each on 16 vCPUs (AMD EPYC).", "RPBE single point on a slab in our DFT code, with a search for lower electronic states, 2 runs (110 to 134 atoms): 47 to 125 s each on 16 vCPUs (AMD EPYC, Intel Xeon).", "searches for saddles and their ends with a learned potential, and not DFT (134 atoms): 22 s on one shared H100.", "rev-vdW-DF2 force constants of an adsorbate by finite differences in our DFT code, 4 runs (134 atoms): 909 to 2,778 s each on 16 vCPUs (AMD EPYC, Intel Xeon)."]}